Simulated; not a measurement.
{"formula": "Hf5MnCo6", "space_group": "Immm", "property": "magnetocrystalline anisotropy and orbital moments", "method": {"name": "r²SCAN with spin–orbit coupling, in the projected form, by second variation, summed by tetrahedra, without the spins' canting", "program": "dft", "known_error": "On 20 ferromagnetic metals in our tests, given their measured structures and orders, it had the measured easy direction for 16 and the anisotropy constant within a factor of two for 10, but another order can reverse its sign. r²SCAN has no unique form for spins that can tilt. On 60 random magnets with small cells, in the DFT code but with smearing, older PAW data and coarser k-meshes, the spin–orbit part in its multicollinear form, which we trust less, differed from the projected form's by a median of 21%, and had the other sign for 6."}, "notes": ["With so heavy an element, second variation can be a third off a self-consistent result.", "The anisotropy is for 0 K, and includes the dipolar energy. We haven't tested the orbital moments against measurements.", "An element's sites are numbered as they come in the structure.", "The remaining notes are on the crystal's structure and ground state.", "r²SCAN puts the magnetic metals Cr, Fe and Co too low in energy beside many of their compounds, so one that has been made can seem unstable, most of all where that element is among its competing phases.", "r²SCAN can give a metal moments that are too large, or that the real one lacks, and can choose the wrong order."], "caution": "Some of these results are doubtful; see the notes after them.", "structure": {"cell": {"a": 4.42, "b": 6.257, "c": 13.259}, "sites": [["Hf", "2a", 0, 0, 0], ["Hf", "4i", 0, 0, 0.3401], ["Hf", "4j", 0.5, 0, 0.1684], ["Mn", "2d", 0.5, 0, 0.5], ["Co", "4h", 0, 0.2536, 0.5], ["Co", "8l", 0, 0.2487, 0.1673]], "relaxed_in": "r²SCAN", "starting_structure": "a calculated one from the Alexandria database"}, "values": {"anisotropy_constant_MJ_per_m3": 0.057, "anisotropy_energy_meV_per_magnetic_atom": 0.0093, "easy_axis": "c", "hard_axis": "a", "direction_is_clear_of_the_k_point_error": false, "spin_magnetisation_T": 0.58, "orbital_moments_μB": {"spins along c": {"Hf1": -0.003, "Hf2": -0.011, "Hf3": -0.022, "Mn": 0.011, "Co1": 0.056, "Co2": 0.063}, "spins along b": {"Hf1": -0.009, "Hf2": -0.012, "Hf3": -0.023, "Mn": 0.007, "Co1": 0.06, "Co2": 0.06}}}, "ground_state": {"method": "r²SCAN", "program": "dft", "energy_above_hull_meV_per_atom": 3, "magnetic_order": "ferromagnetic"}, "notes_on_the_results": {"notes": ["Spin–orbit coupling is added to the collinear state by second variation. In r²SCAN the spin moments within atomic spheres are Hf1 −0.20, Hf2 −0.22, Hf3 −0.21, Mn 3.81, Co1 1.37, Co2 1.35 μB. The magnetic atoms are taken to be those of Mn, Co1 and Co2.", "The easiest direction comes out as c. Spins along b cost 0.0093 meV per magnetic atom more, and along a, the hardest, 0.0296. The barrier between the first two is K = 0.057 MJ/m³, to within about 0.083 from the k-points and how they are summed. K is too near its error, so which direction is easier isn't settled.", "In meV per magnetic atom, the energy along b less that along c is made of +0.0157 from spin–orbit coupling in second variation with smearing, −0.0050 from removing the smearing and −0.0014 from the dipolar fields between the atoms (without a sample's shape). Half the change in each element's spin–orbit energy is Hf +0.0331, Mn −0.0025, Co +0.0024. That splits what two elements cause together equally between them, and would add up to the first part if second order were exact. Here the shares add up to +0.0330, which is far from it, so they are at best a rough guide to which element causes the anisotropy.", "Orbital moments are means over a site's atoms, projected on orthogonalised (Löwdin) atomic orbitals, in second variation, and positive where parallel to the atom's spin.", "The anisotropy field 2|K|/M would be 0.247 T and the hardness 0.46, but no field, magnetic hardness or energy product is given as a value, since K's sign isn't settled.", "The dipolar part is summed over the spin density of the run without spin–orbit coupling. It leaves out each atom's field on itself, taking an atom to be all the points that lie nearest to it.", "In its projected form, r²SCAN sees the spin density only along the direction that is being tested, so a tilt of the spins away from that direction has no exchange field. Symmetry lets the spins cant when they lie along some of these directions. The projected form leaves out the energy of that canting, which can exceed the whole anisotropy, and reverse its sign.", "The finest k-mesh has 6,561 points. The directions' energies are summed on it by tetrahedra, which have no smearing but converge more slowly with the k-mesh. The density, the spin and orbital moments and the elements' shares have a Gaussian smearing of 0.1 eV. The PAW data and the cutoff, of 561 eV, are the defaults of the DFT code."]}, "run_times": {"this_property": ["r²SCAN single point (12 atoms, 243 k-points, spin-polarised): 25 s on 8 vCPUs (Intel Xeon).", "NumPy and SciPy, dipolar sum over the spin density: 4 s on 8 vCPUs (Intel Xeon).", "r²SCAN single point with force-theorem magnetic anisotropy, continued from the converged state, 2 runs (12 atoms, 243 k-points, spin-polarised): 5.4 min (1,944-point k-mesh for the non-self-consistent bands) and 12 min (6,561-point k-mesh for the non-self-consistent bands) on 8 vCPUs (Intel Xeon).", "Together these used 2.4 vCPU-hours."]}}